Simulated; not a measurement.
{"material": "amorphous SiO₂/largely crystalline HfO₂ with an oxide layer of 75% Gd and 25% V", "family": "dipole layers between amorphous silica and largely crystalline hafnia", "design": {"dopant": "V", "codopant": "Gd", "share": 75}, "added_cations_1e14_per_cm2": {"Gd": 5.44, "V": 1.81}, "method": "Learned potentials made this structure. NEP89 quenched the two films, and PET-MAD relaxed them, and then, with every mass set to 25 u, melted the middle of the stack at 5000 K, held it at 3200 K for 4.5 ps, cooled it to 1400 K in 9 ps and then to 100 K, and relaxed it. r²SCAN in VASP at 420 eV (PAW, Γ point, dipole correction) then relaxed it for up to 12 steps, towards 0.12 eV/Å. Atoms tagged 0 stayed where the potentials put them, and those tagged 2 moved as one body. A threshold shift is the vacuum step of a blank, which is the same stack with a layer of HfO₂, less this stack's. The learned potential is poor for open 4f shells, so it melted Y in place of Gd, and only the DFT relaxation tells the two apart. There Gd is trivalent, with its 4f electrons held in the core, so their levels are left out of the gap. Our DFT code has no PAW file of Eu, Gd or Yb with 4f in the core, so VASP calculated these cells. The undoped ones are our DFT code's.", "check_against_measurements": "This method missed its check: for six elements, differences between mean shifts were 0.32 V off, where 0.25 was allowed and predicting no change gives 0.44. That supports a large change's direction, and not its size. The other quantities are unchecked. Measured with Gd alone, in other stacks: about −0.35 V from a cap of unknown dose, though +0.11 V without the gate's silicon overlayer (Caraveo-Frescas et al., Applied Physics Letters, 2012). No measured shift was compared for V.", "limits": "There is no silicon channel, gate metal or fixed charge, and the layer was put at the interface by hand. The potentials have no explicit long-range electrostatics. PET-MAD's energies favour large dipoles more than r²SCAN's do, so it probably exaggerates differences between layers. The slab's free faces can set its gap. The melt's height is fixed by an assumed volume for each oxide, which the added thickness mostly repeats.", "note": "This is one small glass. Its step scatters from glass to glass by 0.6 to 1.2 V, depending on the layer, so only the mean of many is a prediction. A state's shares are of its weight inside VASP's PAW spheres, and another division would give other shares.", "zero_of_the_shifts": "The blank only adds HfO₂ to HfO₂, which should shift nothing, yet its vacuum step lies 0.26 ± 0.05 V from that of the stack with no layer, for an unknown cause. So the zero of these shifts is unsure by about that much, and those from the blank were mostly more negative than the measured ones.", "threshold_shift_of_all_cells_V": {"mean": -0.349, "standard_error": 0.066, "cells": 128, "mean_from_the_stack_with_no_layer": -0.084}, "r2SCAN": {"vacuum_step_hafnia_less_silica_eV": -1.165, "slab_gap_eV": 2.031, "highest_filled_state_shares": {"O": 0.93, "Si": 0.0, "Hf": 0.05, "Gd": 0.01, "V": 0.01}, "lowest_empty_state_shares": {"O": 0.16, "Si": 0.01, "Hf": 0.0, "Gd": 0.01, "V": 0.82}, "threshold_shift_V": -0.263, "largest_force_left_eV_per_angstrom": 0.15, "dopants": {"Gd": {"effective_coordination_number": 5.27, "oxygen_bond_angstrom": 2.286, "share_of_its_oxygens_on_Si": 0.44, "share_of_its_oxygens_on_Hf": 0.48}, "V": {"effective_coordination_number": 4.0, "oxygen_bond_angstrom": 1.761, "share_of_its_oxygens_on_Si": 0.33, "share_of_its_oxygens_on_Hf": 0.44}}, "Si_O_Si_bridges": 42, "oxygens_on_one_Si": 13, "O_O_bonds": 0}, "structure_from_the_learned_potentials": {"cell_angstrom": [10.5, 10.5, 29.0], "elements": "O Si Si Si O O O Si O O O Si Si O Si O Si Si Si O Si O O Si O O O Si Si O O O O O Si O O Si O O Si O O O O Si O O Si O O O O Si O Si O O O Si Si O O Si O O O O O O O O O O O O O O O Hf O O O Hf O O O Hf O O Hf O Hf O O O O Hf O O O Hf O O Hf O O Hf Hf Hf O O O Hf O Hf O O O O O Hf Hf Hf Hf O O O Hf Hf O O Hf O O O Hf Hf Hf O Hf O O O Gd V Gd O O O Gd Gd O V O O Gd O O O O O Gd O O O", "tags": "0011110000011011100100011010011000111010011111001101010011111000110111101221211111121212122121112112222112212112212122121212211112221222112122211111111111111111111111", "positions_angstrom": [[3.377, 3.662, 5.774], [4.443, 4.417, 6.758], [7.319, 6.777, 8.838], [5.963, 9.912, 12.212], [7.434, 9.318, 11.07], [2.64, 4.363, 13.469], [4.053, 10.207, 8.223], [3.452, 9.07, 7.22], [10.32, 10.194, 5.588], [0.429, 7.787, 6.871], [9.6, 4.135, 7.086], [3.078, 0.764, 13.363], [5.111, 0.189, 9.343], [0.727, 4.237, 5.131], [8.822, 10.484, 13.182], [5.992, 8.419, 12.902], [1.784, 8.398, 13.676], [1.226, 7.245, 8.22], [0.24, 4.218, 8.204], [4.72, 5.33, 12.158], [5.361, 7.169, 6.703], [0.87, 9.965, 8.043], [9.397, 2.346, 5.097], [7.816, 9.564, 9.501], [0.701, 1.317, 9.938], [4.699, 8.564, 6.316], [9.879, 0.649, 12.127], [9.644, 3.925, 5.499], [10.428, 0.563, 8.718], [3.298, 1.917, 14.51], [9.112, 10.485, 9.401], [4.219, 6.012, 6.636], [7.773, 5.666, 7.73], [6.551, 6.678, 5.711], [0.613, 1.57, 11.549], [4.812, 1.76, 9.498], [10.05, 3.918, 9.603], [0.819, 9.331, 6.543], [7.185, 0.381, 13.003], [2.749, 7.837, 8.058], [1.814, 3.294, 5.977], [8.252, 8.138, 8.844], [2.093, 1.311, 12.169], [1.832, 3.893, 19.807], [8.287, 2.814, 14.808], [3.208, 4.724, 11.997], [6.019, 4.172, 6.366], [0.948, 5.666, 8.316], [9.455, 1.874, 15.512], [6.6, 10.355, 8.778], [9.992, 1.498, 7.465], [0.885, 8.122, 14.987], [1.41, 1.772, 5.567], [4.493, 3.311, 9.695], [2.364, 9.515, 6.092], [7.235, 5.285, 6.221], [4.69, 0.361, 13.104], [0.252, 3.14, 11.897], [0.798, 7.627, 9.775], [9.812, 4.239, 11.161], [0.992, 6.823, 11.172], [4.112, 3.984, 8.283], [5.928, 7.349, 8.231], [10.37, 1.303, 5.883], [7.28, 6.298, 10.369], [2.269, 5.861, 11.266], [1.483, 3.366, 7.575], [1.031, 7.986, 12.298], [5.043, 10.04, 10.829], [10.152, 5.85, 11.494], [3.362, 3.558, 10.841], [8.346, 4.826, 5.104], [8.756, 9.183, 20.112], [3.442, 5.323, 22.085], [10.441, 0.072, 22.082], [8.785, 1.427, 20.176], [6.94, 7.85, 21.895], [5.126, 1.375, 20.237], [5.653, 4.246, 15.296], [3.357, 7.732, 19.783], [3.232, 6.422, 18.212], [1.756, 1.449, 20.313], [1.891, 9.705, 17.08], [10.442, 3.849, 23.471], [1.602, 9.186, 19.642], [8.69, 2.556, 23.842], [5.165, 3.821, 19.276], [1.691, 1.186, 22.365], [6.807, 9.442, 18.488], [5.19, 7.808, 23.85], [3.442, 3.848, 23.468], [8.932, 8.88, 13.408], [5.193, 1.185, 22.365], [8.468, 3.939, 19.852], [1.584, 6.677, 20.224], [9.601, 8.976, 17.762], [3.44, 2.597, 21.882], [8.59, 0.124, 18.531], [6.889, 1.468, 18.353], [1.695, 4.996, 23.902], [3.441, 0.07, 22.079], [8.691, 6.441, 22.382], [1.69, 2.555, 23.836], [8.498, 6.431, 15.401], [1.577, 5.135, 18.199], [8.692, 10.252, 23.899], [10.442, 5.325, 22.089], [7.058, 7.879, 19.754], [10.44, 9.105, 23.478], [2.135, 3.64, 15.351], [4.777, 6.838, 16.019], [5.191, 2.554, 23.837], [10.434, 2.601, 21.884], [8.744, 5.308, 18.446], [5.192, 4.994, 23.9], [10.34, 7.986, 19.64], [10.432, 7.852, 21.896], [8.689, 7.809, 23.857], [10.449, 6.508, 18.156], [6.94, 2.598, 21.882], [4.082, 9.101, 18.577], [8.691, 1.188, 22.368], [6.825, 2.76, 19.801], [5.194, 6.437, 22.378], [6.943, 3.848, 23.47], [8.753, 6.636, 20.194], [7.018, 6.505, 18.323], [1.687, 5.492, 16.093], [5.232, 0.224, 18.124], [3.441, 9.104, 23.474], [6.943, 5.324, 22.087], [1.692, 10.251, 23.896], [0.034, 2.611, 19.74], [5.19, 10.25, 23.897], [1.689, 7.809, 23.849], [8.693, 4.996, 23.903], [7.611, 4.668, 15.151], [3.439, 2.656, 19.704], [6.942, 9.103, 23.476], [2.948, 3.689, 17.286], [1.692, 6.438, 22.379], [6.942, 0.07, 22.082], [3.439, 7.848, 21.894], [5.198, 7.002, 20.268], [5.283, 5.255, 17.438], [1.823, 0.045, 18.49], [9.411, 8.339, 15.67], [5.361, 0.514, 16.236], [9.373, 0.458, 14.646], [3.089, 7.505, 13.971], [5.66, 1.856, 14.653], [5.062, 6.663, 13.909], [6.09, 3.095, 12.689], [6.525, 4.371, 11.802], [7.039, 5.631, 13.193], [2.263, 9.937, 13.79], [7.962, 7.368, 12.134], [5.883, 4.002, 10.211], [3.282, 1.146, 18.312], [0.296, 0.893, 18.502], [8.98, 1.323, 16.923], [0.401, 2.646, 15.383], [2.768, 7.554, 16.282], [7.531, 4.37, 17.13], [8.281, 3.999, 11.574], [10.38, 3.907, 18.162]]}, "structure_after_r2SCAN": {"cell_angstrom": [10.5, 10.5, 29.0], "elements": "O Si Si Si O O O Si O O O Si Si O Si O Si Si Si O Si O O Si O O O Si Si O O O O O Si O O Si O O Si O O O O Si O O Si O O O O Si O Si O O O Si Si O O Si O O O O O O O O O O O O O O O Hf O O O Hf O O O Hf O O Hf O Hf O O O O Hf O O O Hf O O Hf O O Hf Hf Hf O O O Hf O Hf O O O O O Hf Hf Hf Hf O O O Hf Hf O O Hf O O O Hf Hf Hf O Hf O O O Gd V Gd O O O Gd Gd O V O O Gd O O O O O Gd O O O", "tags": "0011110000011011100100011010011000111010011111001101010011111000110111101221211111121212122121112112222112212112212122121212211112221222112122211111111111111111111111", "positions_angstrom": [[3.377, 3.662, 5.774], [4.443, 4.417, 6.758], [7.315, 6.764, 8.84], [6.048, 9.893, 12.154], [7.469, 9.322, 11.048], [2.822, 4.409, 13.409], [4.053, 10.207, 8.223], [3.452, 9.07, 7.22], [10.32, 10.194, 5.588], [0.429, 7.787, 6.871], [9.6, 4.135, 7.086], [3.16, 0.78, 13.293], [5.146, 0.161, 9.313], [0.727, 4.237, 5.131], [8.907, 10.547, 13.107], [6.098, 8.427, 12.892], [1.861, 8.423, 13.604], [1.226, 7.245, 8.22], [0.24, 4.218, 8.204], [4.801, 5.384, 11.938], [5.361, 7.169, 6.703], [0.87, 9.965, 8.043], [9.397, 2.346, 5.097], [7.838, 9.547, 9.475], [0.746, 1.344, 9.886], [4.699, 8.564, 6.316], [9.943, 0.681, 12.026], [9.644, 3.925, 5.499], [10.428, 0.563, 8.718], [3.396, 1.942, 14.428], [9.125, 10.476, 9.398], [4.219, 6.012, 6.636], [7.773, 5.666, 7.73], [6.551, 6.678, 5.711], [0.694, 1.595, 11.494], [4.892, 1.734, 9.466], [10.06, 3.907, 9.596], [0.819, 9.331, 6.543], [7.26, 0.413, 12.944], [2.749, 7.837, 8.058], [1.814, 3.294, 5.977], [8.272, 8.11, 8.847], [2.172, 1.314, 12.098], [1.873, 3.958, 19.63], [8.422, 2.902, 14.619], [3.299, 4.732, 11.897], [6.019, 4.172, 6.366], [0.948, 5.666, 8.316], [9.57, 1.974, 15.374], [6.624, 10.309, 8.728], [9.992, 1.498, 7.465], [1.003, 8.116, 14.929], [1.41, 1.772, 5.567], [4.563, 3.281, 9.65], [2.364, 9.515, 6.092], [7.235, 5.285, 6.221], [4.765, 0.368, 13.022], [0.345, 3.16, 11.876], [0.793, 7.632, 9.764], [9.86, 4.229, 11.154], [1.037, 6.812, 11.142], [4.112, 3.984, 8.283], [5.928, 7.349, 8.231], [10.37, 1.303, 5.883], [7.287, 6.278, 10.369], [2.299, 5.832, 11.19], [1.483, 3.366, 7.575], [1.083, 7.986, 12.252], [5.09, 9.992, 10.787], [10.2, 5.844, 11.481], [3.442, 3.517, 10.806], [8.346, 4.826, 5.104], [8.822, 9.244, 19.905], [3.521, 5.376, 21.801], [10.52, 0.125, 21.798], [8.821, 1.493, 19.933], [7.019, 7.903, 21.611], [5.189, 1.42, 19.961], [5.706, 4.339, 15.157], [3.439, 7.784, 19.533], [3.354, 6.434, 18.033], [1.841, 1.506, 20.027], [1.911, 9.901, 16.815], [10.521, 3.902, 23.187], [1.698, 9.228, 19.378], [8.769, 2.608, 23.558], [5.248, 3.888, 19.1], [1.77, 1.239, 22.081], [6.864, 9.5, 18.305], [5.269, 7.861, 23.566], [3.521, 3.9, 23.184], [9.038, 8.953, 13.347], [5.272, 1.238, 22.081], [8.543, 3.981, 19.606], [1.668, 6.728, 19.941], [9.69, 9.086, 17.618], [3.519, 2.649, 21.597], [8.625, 0.21, 18.333], [6.917, 1.509, 18.095], [1.774, 5.048, 23.618], [3.52, 0.122, 21.795], [8.77, 6.494, 22.098], [1.769, 2.608, 23.552], [8.634, 6.421, 15.095], [1.658, 5.231, 18.031], [8.77, 10.305, 23.615], [10.521, 5.378, 21.805], [7.167, 7.937, 19.512], [10.519, 9.158, 23.193], [2.28, 3.664, 15.272], [4.976, 7.02, 15.916], [5.27, 2.607, 23.553], [10.513, 2.653, 21.6], [8.86, 5.36, 18.232], [5.271, 5.047, 23.616], [10.412, 8.076, 19.398], [10.511, 7.905, 21.612], [8.768, 7.862, 23.573], [10.528, 6.612, 17.887], [7.019, 2.651, 21.598], [4.114, 9.047, 18.18], [8.77, 1.241, 22.083], [6.892, 2.805, 19.541], [5.272, 6.49, 22.094], [7.022, 3.9, 23.186], [8.859, 6.69, 19.939], [7.199, 6.624, 18.039], [1.887, 5.501, 15.967], [5.28, 0.231, 17.915], [3.52, 9.156, 23.19], [7.022, 5.376, 21.803], [1.771, 10.303, 23.612], [0.1, 2.699, 19.501], [5.269, 10.303, 23.613], [1.768, 7.862, 23.565], [8.772, 5.049, 23.619], [7.683, 4.703, 14.971], [3.494, 2.753, 19.389], [7.02, 9.156, 23.192], [3.02, 3.652, 17.261], [1.77, 6.491, 22.095], [7.021, 0.123, 21.798], [3.518, 7.901, 21.61], [5.294, 7.065, 19.974], [5.412, 5.373, 17.297], [1.85, 0.158, 18.283], [9.51, 8.326, 15.565], [5.43, 0.421, 16.033], [9.496, 0.556, 14.534], [3.19, 7.566, 13.852], [5.785, 1.873, 14.52], [5.118, 6.633, 13.804], [6.07, 3.126, 12.537], [6.564, 4.414, 11.657], [7.085, 5.618, 13.083], [2.324, 9.968, 13.732], [8.105, 7.348, 12.143], [5.979, 3.99, 10.049], [3.372, 1.157, 18.09], [0.307, 0.988, 18.31], [9.03, 1.461, 16.776], [0.529, 2.72, 15.274], [2.99, 7.79, 16.221], [7.641, 4.421, 16.943], [8.335, 3.983, 11.548], [10.478, 4.009, 17.954]]}, "run_times": ["melt and quench of 2 cells with the learned potential PET-MAD, 64 runs (166 atoms): 2,123 to 7,068 s each on 4 vCPUs (AMD EPYC, Intel Xeon).", "r²SCAN relaxation in VASP, 128 runs (166 atoms): 1,186 to 7,533 s each on 16 vCPUs (AMD EPYC, Intel Xeon).", "HSE06 single point in VASP, 4 runs (166 atoms): 1,596 to 2,105 s each on 16 vCPUs (AMD EPYC)."]}